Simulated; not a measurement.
{"formula": "BeSiAsP", "space_group": "I2_12_12_1", "property": "point defect", "of": {"defect": "C on As's site"}, "method": {"name": "HSE06 supercell at one k-point, with the atoms held where r²SCAN left them after a search in PBEsol, and corrected for its size", "program": "VASP 6.6.1, with our DFT code for the band gap and the permittivities, and pydefect 0.10.1 for the correction"}, "notes": ["Charges from +1 to −1 were calculated, in a supercell of 48 atoms whose images lie 9.8 Å apart. There, at one mean-value k-point, away from Γ, VASP relaxed eight defect structures with PBEsol, and then, with r²SCAN, the best at each charge that the defect held. A relaxation stops, often at its first step in the second functional, once it is predicted to gain under 4 meV more in the first or 8 meV in the second, and that gain is counted. One that runs out of steps may have up to 50 meV left. The size correction (after Kumagai and Oba) uses a static permittivity of 10.1 to 10.5 by axis.", "Only the nearest neighbours are listed, so longer bonds may be left out.", "A shallow level's depth isn't the hybrid's own, since the model takes its mass and permittivity from the study in r²SCAN.", "The remaining notes are on the crystal's structure and ground state.", "The gap in r²SCAN is typically 20 to 30% too narrow, by our tests."], "caution": "Some of these results are doubtful; see the notes after them.", "structure": {"cell": {"a": 5.221, "b": 5.233, "c": 10.416}, "sites": [["Be", "4c", 0, 0.25, 0.119], ["Si", "4c", 0, 0.25, 0.6213], ["As", "4a", 0.7692, 0, 0.25], ["P", "4b", 0.25, 0.0107, 0]], "relaxed_in": "r²SCAN", "starting_structure": "a calculated one from the Open Quantum Materials Database"}, "values": {"host_band_gap_eV": 1.53, "stable_charges": [0, -1], "transition_levels": [{"charges": "0/-1", "above_valence_band_eV": 0.07, "below_conduction_band_eV": 1.46, "kind": "shallow acceptor"}]}, "ground_state": {"method": "r²SCAN", "program": "our DFT code", "energy_above_hull_meV_per_atom": 8, "magnetic_order": "none"}, "notes_on_the_results": {"notes": ["VASP then ran HSE06 on two of the defect's structures and on the perfect cell, with the atoms held. Those are the states that were stable in r²SCAN or might become so, and the hybrid hasn't tested any other charge. The valence-band top is the perfect cell's highest level, moved by r²SCAN's step from its k-point to the true top, and the gap of 1.5 eV is HSE06's by our DFT code.", "As the Fermi level rises through the gap, the defect's charge goes from 0 to −1. (0/−1) is shallow: no deeper state of its hole was found, and a hydrogen-like model with a calculated band mass of 0.5 free-electron masses binds it by roughly 0.065 eV. No positive state was found to be stable in the gap.", "Counting from the valence-band top, the study from r²SCAN's energies, in the same gap, has (0/−1) shallow, about 0.065 eV from the valence-band top by a hydrogen-like model.", "At a charge of −1, it has 2 Be at 1.87 Å and 2 Si at 1.87 Å, where As had 2 Be at 2.24 Å and 2 Si at 2.34 Å.", "In HSE06 some of the charge is in a band at a charge of 0, so that state is left out.", "These further numbers aren't settled. A state at a charge of 0 isn't counted, since some of the charge is in a band. If it is counted, then by HSE06's own states, at 0 and −1, (0/−1) lies 0.29 eV above the valence-band top. The energy of so spread a hole depends on the cell. At its one k-point, the perfect crystal's highest filled level lies 0.13 eV below the valence-band top, and the hole gains up to 0.15 eV by exchange with itself.", "Another form of this crystal is 5 meV per atom lower, so this one may be unstable to a distortion that this supercell can't hold."], "on_the_method": {"known_error": "Only two deep acceptors' levels were checked, which were 0.06 and 0.13 eV deeper than measured."}}, "run_times": {"this_property": ["Our DFT code, r²SCAN single point (8 atoms, 72 k-points): 6 s on 4 vCPUs (AMD EPYC).", "Our DFT code, HSE06 single point with band energies, 2 runs (8 atoms, 5×5×5 k-mesh): 47 s (bands at 2 k-points) and 49 s (bands at 1 k-point) on 16 vCPUs (AMD EPYC).", "Our DFT code, r²SCAN single point with band energies (8 atoms, 128 k-points, bands at 4 k-points): 9 s on 4 vCPUs (AMD EPYC).", "Our DFT code, r²SCAN DFPT Γ-point phonons, permittivity and Born charges with their ground state (8 atoms, 144 k-points, 9×9×9 k-mesh for the density and further k-points of its own for the field's response): 36 s on 16 vCPUs (AMD EPYC).", "pydefect, finite-size charge corrections, 8 runs: 1 to 3 s each on 4 vCPUs (AMD EPYC), summing to 16 s.", "Its runs, timed or not, include those on the perfect crystal, and the semilocal search for the defect's structures."]}}